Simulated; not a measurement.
{"formula": "Ag2ZnAl", "space_group": "Imm2", "property": "orbital make-up of the electronic states", "method": {"name": "r²SCAN, with Löwdin's projections of the states", "program": "our DFT code", "known_error": "In our tests on 61 crystals, our DFT code and VASP agreed within 0.05 eV on a centre and 1 point on a share nine times in ten, but another choice of orbitals often changes a share by 10 to 60% of itself, and typically moves a centre by 0.1 eV, or by 0.3 for an early metal's d and 0.7 for a metal's p."}, "notes": ["Our DFT code projects the states on free atoms' orbitals, made orthogonal by Löwdin's method, and our own script averages over energy, so counts and shares are approximate.", "A shell's centre is the mean energy of the middle 80% of its filled states, over all its element's atoms, and its marks are the means around their 10% and 90% points. Its count includes its share of the bonds, so a formally empty shell has one too.", "In our tests against measurement (in arXiv:1505.05245 and arXiv:2007.11150), r²SCAN put the d states of Zn and Cd 1.6 to 3.2 eV too high.", "Energies are from the Fermi level, and states are counted down to −12 eV, or −17 for Zn 3d and Al 3p. A shell may have gaps between its marks, so its centre is a mean and needn't be a level. Weight in a distant band can pull a mark far out, and the centre too.", "Densities of states are of both spins, and are converged to about 5%, except beside narrow peaks and in dips. Those at the Fermi level are averaged over about 0.1 eV, so beside a steep edge they take in its tail."], "caution": "Some of these results are doubtful; see the notes after them.", "structure": {"cell": {"a": 3.118, "b": 4.479, "c": 9.053}, "sites": [["Ag", "2a", 0, 0, 0], ["Ag", "2b", 0, 0.5, 0.2362], ["Zn", "2a", 0, 0, 0.4902], ["Al", "2b", 0, 0.5, 0.747]], "relaxed_in": "r²SCAN", "starting_structure": "a calculated one from the Alexandria database"}, "values": {"filled_shells": {"Ag 4d": {"electrons_per_atom": 9.8, "centre_eV": -5.85, "lower_mark_eV": -7.2, "upper_mark_eV": -4.6}, "Zn 3d": {"electrons_per_atom": 10.0, "centre_eV": -8.17, "lower_mark_eV": -8.4, "upper_mark_eV": -7.3}, "Al 3p": {"electrons_per_atom": 2.9, "centre_eV": -4.05, "lower_mark_eV": -8.0, "upper_mark_eV": -0.9}}, "states_at_the_fermi_level_per_eV_per_atom": 0.18, "mean_states_per_eV_per_atom_in_ranges_from_the_fermi_level": {"−1.5 to 0 eV": 0.23, "−0.3 to 0 eV": 0.19, "0 to 0.3 eV": 0.18, "0 to 1.5 eV": 0.26}, "shares_at_the_fermi_level_percent": {"Al 3p": 38, "Ag 4d": 9, "Zn 3d": 1, "the rest": 53}, "states_at_the_fermi_level_per_eV_per_atom_of_its_element": {"Ag 4d": 0.031, "Zn 3d": 0.005, "Al 3p": 0.27}}, "ground_state": {"method": "r²SCAN", "program": "our DFT code", "energy_above_hull_meV_per_atom": 31, "magnetic_order": "none"}, "notes_on_the_results": {"notes": ["Within 1.5 eV of the Fermi level the density of states, per eV and atom and averaged over about 0.1 eV, is highest (0.34) at +0.95 eV. Within 1.5 eV of the Fermi level it is lowest (0.18) at +0.40 eV.", "The rest of the states lies in shells that aren't named, such as most elements' outer s, or in no orbital, as between the atoms. At the Fermi level it is so large that the named shells are a poor description. Most metals' empty p shells aren't projected on, so their neighbours' counts and shares take in part of that weight."]}, "run_times": {"this_property": ["Our DFT code, r²SCAN single point with density of states (4 atoms, 12×12×12 k-mesh, 22×22×22 k-mesh for the density of states): 35 s on 16 vCPUs (Intel Xeon)."]}}